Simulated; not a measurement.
{"formula": "CaMg3O4", "space_group": "Pmmm", "property": "band gap", "method": {"name": "HSE06, without phonons or spin–orbit coupling, but for the values that name the coupling", "program": "dft", "known_error": "In our tests on four oxides of alkali or alkaline-earth metals to which it gave over 4 eV, HSE06 was 1.0 to 1.7 eV narrower than the measured band gap."}, "notes": ["In hindsight, the tests on four oxides probably overstate HSE06's error by about a fifth, since for Li₂O and CaO they set its indirect gap against a measured one that is probably direct. With its direct gaps for those two, HSE06 is about 0.8 to 1.35 eV too narrow."], "structure": {"cell": {"a": 3.067, "b": 4.426, "c": 6.198}, "sites": [["Ca", "1a", 0, 0, 0], ["Mg", "1c", 0, 0, 0.5], ["Mg", "2t", 0.5, 0.5, 0.2617], ["O", "1e", 0, 0.5, 0], ["O", "1g", 0, 0.5, 0.5], ["O", "2s", 0.5, 0, 0.2734]], "relaxed_in": "r²SCAN", "starting_structure": "a calculated one from the Open Quantum Materials Database"}, "values": {"band_gap_eV": 5.75, "gap_type": "direct", "valence_top_at": "Γ", "conduction_bottom_at": "Γ", "least_direct_gap_eV": 5.75, "band_gap_with_spin_orbit_eV": 5.74}, "ground_state": {"method": "r²SCAN", "program": "dft", "energy_above_hull_meV_per_atom": 101, "band_gap_eV": 4.91, "magnetic_order": "none"}, "notes_on_the_results": {"notes": ["The gap with spin–orbit coupling is HSE06's, less the 0.01 eV that the coupling takes from the gap in r²SCAN on this structure."]}, "run_times": {"this_property": ["HSE06 single point with band energies (8 atoms, 72 k-points, bands at 4 k-points): 8 s on 16 vCPUs (AMD EPYC).", "r²SCAN+SOC single point with band energies (8 atoms, 108 k-points, with a search for the band edges over many further k-points): 9 s on 16 vCPUs (AMD EPYC).", "Together these used 4.5 vCPU-minutes.", "Of these, the runs added for a study of the band edges with spin–orbit coupling (methods run: r²SCAN+SOC) used 2.4 vCPU-minutes.", "A calculation may also rest on runs that weren't added for it."]}}